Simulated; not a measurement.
{"formula": "LiTl2MoF6", "space_group": "Fm-3m", "property": "effective masses", "method": {"name": "r²SCAN+U without spin–orbit coupling or phonons, as the bare bands' conductivity masses, averaged over each edge's carriers at 300 K", "program": "The DFT code and BoltzTraP2 26.3.1"}, "notes": ["The distance to the next band is the least at one k-point, among the states within 0.1 eV of the edge.", "A density-of-states mass is that of one band with both spins which would hold as many carriers.", "Spin–orbit coupling on its heavy atoms can change the masses markedly.", "The moments are held in their order, which a real crystal may have lost at 300 K. Another order, even of nearly the same energy, can halve or double a heavy mass.", "These masses can depend strongly on the U, and with the same U two codes differed by a quarter in one of our tests. Real carriers in such a crystal may hop as small polarons, which are left out.", "The remaining notes are on the crystal's structure and ground state.", "The gap in r²SCAN+U may be too narrow, but a U on Mo or W can also open a gap in a crystal that is really a metal.", "r²SCAN+U can choose the wrong magnetic order, or give one to a crystal that really has none."], "caution": "Some of these results are doubtful; see the notes after them.", "structure": {"cell": {"a": 8.361}, "sites": [["Li", "4a", 0, 0, 0], ["Tl", "8c", 0.25, 0.25, 0.25], ["Mo", "4b", 0.5, 0.5, 0.5], ["F", "24e", 0.2518, 0, 0]], "relaxed_in": "r²SCAN+U (U = 2.7 eV on Mo)", "starting_structure": "a calculated one from the Alexandria database"}, "values": {"electron_mass_mₑ": 0.46, "electron_density_of_states_mass_mₑ": 0.67, "effective_density_of_conduction_states_at_300_K_per_cm3": 1.4e+19, "conduction_bottom_at": "X", "distance_to_the_next_conduction_band_of_its_spin_eV": 1.27, "distance_to_the_conduction_bottom_of_the_other_spin_eV": 0.17, "hole_mass_mₑ": 7.7, "hole_density_of_states_mass_mₑ": 17, "effective_density_of_valence_states_at_300_K_per_cm3": 1.8e+21, "valence_top_at": "X", "distance_to_the_next_valence_band_of_its_spin_eV": 0.0, "distance_to_the_valence_top_of_the_other_spin_eV": 1.14}, "ground_state": {"method": "r²SCAN+U", "program": "dft", "energy_above_hull_meV_per_atom": 0, "magnetic_order": "ferromagnetic", "kind_of_order_is_decided_in_this_method": false}, "notes_on_the_results": {"notes": ["Two bands of one spin meet at the valence top, to within 5 meV.", "The remaining notes are on the crystal's structure and ground state.", "The magnetic order is undecided, since the lowest states are too close to rank with confidence.", "The gap depends on the order: in r²SCAN+U and on the same k-points, another state, with opposed spins and no net moment, has a gap that is 0.06 eV wider."], "on_the_method": {"known_error": "We have no test on magnets or on bands as narrow as its holes', whose masses depend strongly on the functional and the U, and whose real carriers often hop as small polarons."}}, "run_times": {"this_property": ["r²SCAN+U single point with band energies, 2 runs (10 atoms, 432 k-points, spin-polarised): 6 s (bands at 1 k-point) and 8 s (bands at 20 k-points) on 4 vCPUs (AMD EPYC).", "r²SCAN+U single point with band energies, 5 runs (10 atoms, 432 k-points, spin-polarised): from 8 s (bands at 74 k-points) to 14 s (bands at 320 k-points) on 16 vCPUs (AMD EPYC), summing to 54 s.", "BoltzTraP2, band interpolation and Boltzmann transport (10 atoms, 5 bands, 257 irreducible k-points): 13 s on 4 vCPUs (AMD EPYC).", "Together these used 16 vCPU-minutes."]}}